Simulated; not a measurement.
{"formula": "C2H12F6N2Si", "space_group": "Pnnm", "property": "refractive index and optical absorption", "method": {"name": "r²SCAN+rVV10 by independent particles, moved to HSE06's gap, without excitons, local fields, phonons or spin–orbit coupling", "program": "dft", "known_error": "In our tests on three crystals of molecules or rare-gas atoms the refractive index was 6 to 9% too high, partly because their relaxed cells are denser than the measured ones."}, "notes": ["The onsets rest on HSE06's gap, which is too narrow in such crystals, and leave out excitons, which lower a real edge and so take back much of that error, or reverse it. In our two tests, that gap lay 0.3 and 0.4 eV above the measured edge of absorption.", "The remaining notes are on the crystal's structure and ground state.", "In a crystal of molecules, the gap in r²SCAN+rVV10 was typically 35 to 45% narrower than by G₀W₀ in our tests."], "structure": {"cell": {"a": 7.005, "b": 9.361, "c": 6.04}, "sites": [["N", "4g", 0.3409, 0.2971, 0], ["H", "4g", 0.2159, 0.2398, 0], ["H", "4g", 0.3618, 0.7321, 0], ["H", "8h", 0.0054, 0.3645, 0.3532], ["H", "8h", 0.1595, 0.8635, 0.3642], ["Si", "2a", 0, 0, 0], ["C", "4g", 0.4896, 0.7978, 0], ["F", "4g", 0.0354, 0.8206, 0], ["F", "8h", 0.1689, 0.0203, 0.1985]], "relaxed_in": "r²SCAN+rVV10", "starting_structure": "a calculated one from the Materials Project"}, "values": {"refractive_index_at_long_wavelengths": 1.4, "electronic_permittivity": 1.95, "refractive_index_at_589_nm": 1.4, "refractive_index_at_589_nm_by_polarisation": {"along a": 1.4, "along b": 1.41, "along c": 1.4}, "birefringence_at_long_wavelengths": 0.008, "birefringence_at_589_nm": 0.009, "abbe_number": 110, "onset_of_direct_absorption_at_1_per_μm_eV": 9.7, "onset_above_band_gap_eV": 0.41, "onset_of_direct_absorption_at_10_per_μm_eV": 10.29, "direct_absorption_at_589_nm_per_μm": 0, "efficiency_of_an_ideal_solar_cell_0.5_μm_thick_by_direct_absorption_percent": 0.0}, "ground_state": {"method": "r²SCAN+rVV10", "program": "dft", "energy_above_hull_meV_per_atom": 49, "magnetic_order": "none"}, "notes_on_the_results": {"notes": ["Every transition is moved up by 1.51 eV, which makes the least direct gap 9.38 eV, as in HSE06. The band gap in HSE06 is 9.29 eV, and without phonons nothing is absorbed between the two.", "The transition across r²SCAN+rVV10's least direct gap, at Γ, is forbidden or nearly so: its Kane energy 2|p|²/m is under 0.01 eV. The first transition at that point whose mean Kane energy is 1 eV or more lies 0.75 eV higher.", "Direct absorption that is under 1 per μm, but can still matter in a thick piece, begins at the least direct gap of 9.38 eV.", "Some polarisation reaches 1 per μm at 9.60 eV, and at 9.83 eV all of them do, a spread of 0.23 eV. By axis, it is first reached at 9.83 eV along a, 9.77 eV along b and 9.60 eV along c.", "Up to 16 eV, the mean ε₂, smoothed by 0.1 eV, has peaks of 0.47 at 10.9 eV and 1.1 at 12.4 eV."]}, "run_times": {"this_property": ["HSE06 single point with band energies (46 atoms, 18 k-points, bands at 6 k-points): 21 s on 16 vCPUs (AMD EPYC).", "r²SCAN+rVV10 single point with independent-particle optics (46 atoms, 54 k-points, 197 bands, k·p interpolation between the k-points): 36 s on 16 vCPUs (AMD EPYC).", "r²SCAN+rVV10 single point with independent-particle optics (46 atoms, 54 k-points, 1 k-point for the optics, 86 empty bands): 16 s on 16 vCPUs (AMD EPYC).", "Together these used 19 vCPU-minutes."]}}